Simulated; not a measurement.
{"title": "Diffusion of C through Ta₂N, as an interstitial", "series": ["C in conducting nitrides, between the sites", "Light impurities in Ta₂N, between the sites"], "method": "Plane-wave PAW DFT in VASP 6.6.1, in a neutral periodic cell of the ideal crystal, of fixed size, with no spin–orbit coupling. The supercells have no spin, though PBEsol tested the guest's main structures for a moment. The learned potentials PET-OMat-S 1.0 and PET-MAD-S 1.6 proposed structures and shaped the optimiser's steps, and give none of the values. r²SCAN relaxed them with quicker settings: a coarse 2×2×2 k-mesh, a smearing of 0.2 eV, a cutoff of 400 eV, and softer PAW datasets, some with fewer semicore shells. Those also gave the guest's force constants, by central differences with the host held still. Its final energies are single points at 500 eV, with the recommended or harder datasets, on a 5×5×5 mesh in the coarse mesh's density (Harris's energy), extrapolated from a smearing of 0.1 eV to none. For those each structure was given any symmetry that it had within 0.1 Å, and stretched to those datasets' lattice, which was relaxed at 800 eV. r²SCAN+rVV10, PBEsol and RPBE gave single points at those structures on the coarse mesh, stretched to each one's own lattice (for r²SCAN+rVV10 only to first order, by the pressure), and take r²SCAN's correction for the mesh and its force constants. Each relaxed its own gases and elements.", "search": "Between them the potentials found 60 forms and tried 218 paths. r²SCAN's runs on those that could matter numbered 65 for single points, 7 for relaxations and 8 for searches for saddles. Each new saddle that converged was followed down to its ends. Twenty random cases were searched again, harder and from another seed but with the same potentials. They gave no path that was over 0.02 eV (1%) lower. The guest may push out a host atom that stays near, but the crystal has no other defect. In a real film, grain boundaries are often much faster than the lattice.", "definitions": "A migration barrier is the highest saddle of the lowest path found on which the guest can travel without end in those directions, over its lowest form. Directions are on the conventional cell's three axes. The diffusivity is a lone interstitial's, from harmonic transition-state theory for each hop found, summed over the crystal's network of them. It counts only the guest's own vibrations, and leaves out the host's, tunnelling, recrossing, expansion, melting and changes of phase. The theory fails where a barrier is under a few kT, and an error of 0.1 eV is 0.75 decades at 400 °C. The activation energy and D₀ are those of the tangent to ln D against 1/kT. The permeability is the interstitials' steady flux times a film's thickness, with 1 bar of each named gas on one side and no guest on the other. It assumes a dilute solution, surfaces in equilibrium with the gases, and that no compound of the guest forms, so under a reactive gas it's only a coefficient, to be scaled down to the guest's real activity. A relaxation volume is the defect's swelling of the crystal at a fixed shape: the rise in the cell's pressure times its volume, over the bulk modulus for an even scaling of the perfect crystal. A free crystal's can differ much where the crystal is anisotropic or its atoms shift under pressure, and a small one even in sign. The strain energy is roughly what the even swelling would release, and hasn't been taken off.", "known_errors": "The main method was set against measurements of B, C, N or O in compounds: 1 of its activation energies was off by 8% (0.17 eV too high). That had too few cases for a verdict. Any other quantity here is unchecked. In tests, a still finer mesh moved barriers by up to 0.04 eV (3%) in eight cases, harder datasets at 600 eV by up to 0.01 eV (1%) in six, and a self-consistent density by as much in five. The fine mesh's own correction can be 0.2 eV (about 10%), so the path that the coarse one chose may not be quite the lowest. The cell's size wasn't tested. Relaxation volumes come from the coarse mesh, and were up to 12% off for five interstitials, and probably about 20% for copper's vacancy, though one doubtful test gave 50%. A hop that seemed to lie well under the highest had only one single point, which can miss its top.", "doubts": ["Some of these results are doubtful; see the notes after them."], "host": {"name": "Ta₂N", "structure": "ε-Fe₂N type, a hexagonal metal with half its octahedral holes filled", "space_group": "P-31m (162)", "r²SCAN lattice constants, Å": [5.297, 5.297, 4.936], "r²SCAN bulk modulus, under a uniform stretch with no relaxation, GPa": 302, "supercell": "108 sites, about 12 Å or more from their images", "formation energy, eV per atom": {"r²SCAN": -1.01, "r²SCAN+rVV10": -1.06, "PBEsol": -1.05, "RPBE": -0.78}, "r²SCAN mean Bader charges, e": {"Ta": 0.9, "N": -1.81}}, "traps": "In r²SCAN, the N vacancy binds this guest by 2.24 eV. In r²SCAN, the Ta vacancy binds this guest by 0.18 eV. That vacancy isn't a plain one: with the guest a host atom leaves its site. Such traps lower the effective diffusivity, but not the steady permeation by interstitials.", "values": {"migration barrier within the (0 0 1) plane, eV": {"static": {"r²SCAN": 3.2, "r²SCAN+rVV10": 3.22, "PBEsol": 3.3, "RPBE": 3.08}, "with zero-point energies": {"r²SCAN": 3.16, "r²SCAN+rVV10": 3.18, "PBEsol": 3.26, "RPBE": 3.04}}, "migration barrier in all three dimensions, eV": {"static": {"r²SCAN": 3.77, "r²SCAN+rVV10": 3.81, "PBEsol": 3.81, "RPBE": 3.57}, "with zero-point energies": {"r²SCAN": 3.73, "r²SCAN+rVV10": 3.77, "PBEsol": 3.76, "RPBE": 3.53}}, "agreement": "r²SCAN, r²SCAN+rVV10, PBEsol and RPBE put the lowest static barrier from 3.08 to 3.30 eV, a spread of 7% of r²SCAN's value.", "diffusivity in the fastest direction": {"direction, in r²SCAN at 400 °C": "within the (0 0 1) plane", "log₁₀ D, with D in m²/s": {"100 °C": {"r²SCAN": -50.3, "r²SCAN+rVV10": -50.7, "PBEsol": -51.7, "RPBE": -48.8}, "400 °C": {"r²SCAN": -31.1, "r²SCAN+rVV10": -31.3, "PBEsol": -31.9, "RPBE": -30.3}, "800 °C": {"r²SCAN": -22.3, "r²SCAN+rVV10": -22.4, "PBEsol": -22.8, "RPBE": -21.7}}, "activation energy at 400 °C, eV": {"r²SCAN": 3.18, "r²SCAN+rVV10": 3.21, "PBEsol": 3.29, "RPBE": 3.07}, "log₁₀ D₀ at 400 °C, with D₀ in m²/s": {"r²SCAN": -7.3, "r²SCAN+rVV10": -7.3, "PBEsol": -7.3, "RPBE": -7.3}}, "diffusivity in the slowest direction": {"direction, in r²SCAN at 400 °C": "along [0 0 1]", "log₁₀ D, with D in m²/s": {"100 °C": {"r²SCAN": -56.7, "r²SCAN+rVV10": -57.2, "PBEsol": -57.3, "RPBE": -54.1}, "400 °C": {"r²SCAN": -34.1, "r²SCAN+rVV10": -34.4, "PBEsol": -34.5, "RPBE": -32.7}, "800 °C": {"r²SCAN": -23.7, "r²SCAN+rVV10": -23.9, "PBEsol": -24.0, "RPBE": -22.9}}, "activation energy at 400 °C, eV": {"r²SCAN": 3.74, "r²SCAN+rVV10": 3.78, "PBEsol": 3.78, "RPBE": 3.54}, "log₁₀ D₀ at 400 °C, with D₀ in m²/s": {"r²SCAN": -6.1, "r²SCAN+rVV10": -6.1, "PBEsol": -6.2, "RPBE": -6.2}}, "log₁₀ of the permeability in the fastest direction, in atoms m⁻¹ s⁻¹": {"under CH₄ and H₂": {"100 °C": {"r²SCAN": -24.5, "r²SCAN+rVV10": -22.9, "PBEsol": -25.9, "RPBE": -26.0}, "400 °C": {"r²SCAN": -1.6, "r²SCAN+rVV10": -0.7, "PBEsol": -2.4, "RPBE": -2.5}, "800 °C": {"r²SCAN": 9.2, "r²SCAN+rVV10": 9.8, "PBEsol": 8.7, "RPBE": 8.7}}}}, "the lowest form, in r²SCAN": {"form": "The guest is on a site of N, 0.02 Å from its centre. An atom of N (4.0 Å from the guest) lies off the sites, or shares one.", "guest's nearest atoms' distances, Å": {"Ta": [2.15, 2.15, 2.17, 2.17, 2.17, 2.17]}, "guest's Bader charge, e": -1.98, "guest's Bader volume, Å³": 10.6, "quanta of the guest's vibrations, meV": [82, 83, 86], "relaxation volume, Å³": 4.1, "strain energy of the fixed cell, eV": 0.01, "atoms around the guest (x y z from it, Å)": "Ta 0.86 1.55 1.21; Ta -0.91 -1.52 -1.24; Ta 0.90 -1.51 1.27; Ta 1.77 -0.03 -1.26; Ta -0.87 1.52 -1.28; Ta -1.76 -0.02 1.28; N -2.66 -1.52 0.02; N 2.65 -1.53 0.02; N 0.00 3.07 -0.10"}, "the highest saddle for travel within the (0 0 1) plane, in r²SCAN": {"on a hop in which": "the guest moves 1.52 Å", "form": "The guest lies 1.51 Å from the nearest site, which is one of Ta.", "guest's nearest atoms' distances, Å": {"Ta": [1.95, 1.95, 2.43, 2.43]}, "guest's Bader charge, e": -1.63, "guest's Bader volume, Å³": 11.1, "quanta of the guest's vibrations across the path, meV": [48, 124], "relaxation volume, Å³": 6.5, "strain energy of the fixed cell, eV": 0.03, "atoms around the guest (x y z from it, Å)": "Ta -0.72 0.99 -1.52; Ta 0.50 -1.12 1.52; Ta 2.00 -0.76 -1.17; Ta 0.34 2.11 1.17; Ta -0.58 -2.24 -1.16; Ta -2.23 0.62 1.16; N -1.46 2.27 0.00; N 1.24 -2.40 0.00; N 1.21 0.73 -2.52; N 1.24 0.68 2.52; N -1.43 -0.86 2.51; N -1.46 -0.81 -2.51; Ta 2.11 2.25 -1.25; Ta 3.00 0.70 1.25"}, "the highest saddle for travel in all three dimensions, in r²SCAN": {"on a hop in which": "the guest moves 1.73 Å", "form": "The guest lies 1.52 Å from the nearest site, which is one of Ta. Site with no atom of its own within 0.7 Å: N (1.7 Å from the guest). An atom of N (3.9 Å from the guest) lies off the sites, or shares one.", "guest's nearest atoms' distances, Å": {"Ta": [1.94, 1.95, 2.3, 2.43]}, "guest's Bader charge, e": -1.63, "guest's Bader volume, Å³": 11.1, "quanta of the guest's vibrations across the path, meV": [40, 128], "relaxation volume, Å³": 7.7, "strain energy of the fixed cell, eV": 0.04, "atoms around the guest (x y z from it, Å)": "Ta 1.65 0.95 0.34; Ta -1.69 -0.97 0.14; Ta 0.43 -0.77 -2.13; Ta -1.22 2.09 0.26; Ta 1.28 -2.29 0.23; N -0.47 -2.40 -1.01; Ta 0.40 -0.76 2.55; N 2.27 -0.82 1.48; Ta 0.47 2.25 -2.20; Ta -2.24 0.74 -2.24; N 2.28 2.34 -1.06"}, "path": {"about": "These hops can be repeated without end, with any steps between forms that differ by under 0.35 Å, which are taken to have no barrier and aren't listed. Energies here are r²SCAN's with the quicker settings, which can be 0.1 eV or more off, over form A, which is the lowest. A form with no energy wasn't fully relaxed in DFT, and its shape may be a learned potential's. A is in none of these hops, so the barrier includes their forms' height over it, and reaching them from A may cost more.", "forms": {"A": {"energy, eV": 0.0, "form": "The guest is on a site of N, 0.02 Å from its centre. An atom of N (4.0 Å from the guest) lies off the sites, or shares one.", "guest's nearest atoms' distances, Å": {"Ta": [2.15, 2.15, 2.17, 2.17, 2.17, 2.17]}}, "B": {"energy, eV": 0.05, "form": "The guest lies 2.14 Å from the nearest site, which is one of Ta. Sites with no atom of their own within 0.7 Å: N (2.5 Å from the guest), N (2.5 Å from the guest). An atom of N (4.8 Å from the guest) lies off the sites, or shares one. An atom of N (4.8 Å from the guest) lies off the sites, or shares one.", "guest's nearest atoms' distances, Å": {"Ta": [2.17, 2.17, 2.17, 2.17, 2.17, 2.17]}}, "C": {"energy, eV": null, "form": "The guest lies 2.11 Å from the nearest site, which is one of Ta. Sites with no atom of their own within 0.7 Å: N (2.4 Å from the guest), N (2.5 Å from the guest). An atom of N (4.0 Å from the guest) lies off the sites, or shares one. An atom of N (4.9 Å from the guest) lies off the sites, or shares one.", "guest's nearest atoms' distances, Å": {"Ta": [2.17, 2.17, 2.17, 2.18, 2.18, 2.19]}}, "D": {"energy, eV": 0.12, "form": "The guest lies 2.09 Å from the nearest site, which is one of Ta. Site with no atom of its own within 0.7 Å: N (2.4 Å from the guest). An atom of N (4.7 Å from the guest) lies off the sites, or shares one.", "guest's nearest atoms' distances, Å": {"Ta": [2.14, 2.14, 2.14, 2.2, 2.2, 2.2], "N": [2.68]}}, "E": {"energy, eV": null, "form": "The guest lies 2.05 Å from the nearest site, which is one of Ta. Site with no atom of its own within 0.7 Å: N (2.3 Å from the guest). An atom of N (3.9 Å from the guest) lies off the sites, or shares one.", "guest's nearest atoms' distances, Å": {"Ta": [2.14, 2.14, 2.16, 2.19, 2.19, 2.21], "N": [2.71]}}, "F": {"energy, eV": 0.22, "form": "The guest lies 2.14 Å from the nearest site, which is one of Ta.", "guest's nearest atoms' distances, Å": {"Ta": [2.16, 2.16, 2.16, 2.16, 2.16, 2.16], "N": [2.61, 2.61]}}, "G": {"energy, eV": null, "form": "The guest lies 1.5 Å from the nearest site, which is one of Ta.", "guest's nearest atoms' distances, Å": {"Ta": [1.96, 1.96, 2.47, 2.48, 2.48, 2.49]}}}, "hops": [{"from": "B", "to": "C", "in which": "an atom of N moves 1.9 Å", "top, eV": 3.01}, {"from": "C", "to": "D", "in which": "an atom of N moves 1.9 Å", "top, eV": 2.86}, {"from": "D", "to": "E", "in which": "an atom of N moves 1.9 Å", "top, eV": 3.11}, {"from": "E", "to": "F", "in which": "an atom of N moves 1.89 Å", "top, eV": 2.78}, {"from": "F", "to": "G", "in which": "the guest moves 1.52 Å", "top, eV": 3.2}, {"from": "G", "to": "F", "in which": "the guest moves 1.52 Å", "top, eV": 3.2}, {"from": "F", "to": "E", "in which": "an atom of N moves 1.89 Å", "top, eV": 2.78}, {"from": "E", "to": "D", "in which": "an atom of N moves 1.9 Å", "top, eV": 3.11}, {"from": "D", "to": "C", "in which": "an atom of N moves 1.9 Å", "top, eV": 2.86}, {"from": "C", "to": "B", "in which": "an atom of N moves 1.9 Å", "top, eV": 3.01}]}, "notes_on_the_results": {"doubts": ["This crystal has empty places, and in the lowest interstitial at least one of its atoms has left its own site, which may take a high barrier. The values assume that such an atom stays near, though it may go off altogether and leave the guest with a vacancy. By the quicker settings, the guest in the undisturbed crystal lies about 0.2 eV higher, and would have a higher solution energy, a stronger binding to vacancies and perhaps a lower barrier, by up to that much."]}, "run_times": ["a perfect crystal, relaxed in r²SCAN in VASP, 4 runs (1 to 9 atoms): 60 to 1,404 s each on 32 vCPUs (AMD EPYC, Intel Xeon).", "a perfect crystal, relaxed in PBEsol in VASP, 3 runs (1 to 9 atoms): 49 to 1,198 s each on 32 vCPUs (AMD EPYC, Intel Xeon).", "a perfect crystal, relaxed in RPBE in VASP, 3 runs (1 to 9 atoms): 35 to 1,016 s each on 32 vCPUs (AMD EPYC, Intel Xeon).", "a perfect crystal, relaxed in r²SCAN+rVV10 in VASP, 3 runs (1 to 9 atoms): 68 to 1,318 s each on 32 vCPUs (AMD EPYC).", "a reference gas, relaxed in r²SCAN in VASP, with its vibrations, 3 runs (2 to 5 atoms): 197 to 443 s each on 16 vCPUs (AMD EPYC).", "a reference gas, relaxed in PBEsol in VASP, with its vibrations, 3 runs (2 to 5 atoms): 131 to 223 s each on 16 vCPUs (AMD EPYC).", "a reference gas, relaxed in RPBE in VASP, with its vibrations, 3 runs (2 to 5 atoms): 90 to 269 s each on 16 vCPUs (AMD EPYC, Intel Xeon).", "a reference gas, relaxed in r²SCAN+rVV10 in VASP, with its vibrations, 3 runs (2 to 5 atoms): 550 to 2,214 s each on 16 vCPUs (AMD EPYC).", "single points in r²SCAN and r²SCAN+rVV10 in VASP, with Bader charges by critic2, and r²SCAN's levels on the fine mesh, 9 runs (108 to 109 atoms): 2,813 to 12,435 s each on 32 vCPUs (AMD EPYC, Intel Xeon).", "a PBEsol single point in VASP, on the coarse mesh, 9 runs (108 to 109 atoms): 620 to 1,016 s each on 16 vCPUs (AMD EPYC, Intel Xeon).", "a RPBE single point in VASP, on the coarse mesh, 9 runs (108 to 109 atoms): 564 to 1,140 s each on 16 vCPUs (AMD EPYC, Intel Xeon).", "a search for forms and paths with the learned potential PET-OMat-S 1.0, which only proposes structures (109 atoms): 1,367 s on 8 vCPUs (Intel Xeon).", "a search for forms and paths with the learned potential PET-MAD-S 1.6, which only proposes structures (109 atoms): 1,645 s on 8 vCPUs (AMD EPYC).", "the choice of the next runs, with any further paths from the learned potential PET-OMat-S 1.0, 12 runs: 2 to 214 s each on 4 vCPUs (AMD EPYC, Intel Xeon).", "a r²SCAN single point in VASP, to screen a proposed structure, 65 runs (109 atoms): 426 to 1,532 s each on 16 vCPUs (AMD EPYC, Intel Xeon).", "a r²SCAN relaxation in VASP, with the guest's force constants, 7 runs (109 atoms): 1,408 to 2,936 s each on 32 vCPUs (AMD EPYC, Intel Xeon).", "a r²SCAN search for a saddle in VASP, with the guest's force constants and a descent to its ends, 8 runs (109 atoms): 2,847 to 6,600 s each on 32 vCPUs (AMD EPYC, Intel Xeon).", "PBEsol single points in VASP, with and without spin, 2 runs (109 atoms): 1,349 to 1,383 s each on 16 vCPUs (AMD EPYC)."]}